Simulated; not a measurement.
{"formula": "BaWO4", "space_group": "I4_1/a", "property": "point defect", "of": {"defect": "interstitial W"}, "method": {"name": "r²SCAN supercell at one k-point, searched from several starting structures in PBEsol, corrected for its size, and set against HSE06's band edges", "program": "VASP 6.6.1, with our DFT code for the band edges and the permittivity, and pydefect 0.10.1 for the correction", "known_error": "This sort of defect wasn't checked systematically, but donors' levels deeper than 0.1 eV were 0.4 eV from measured ones on average, and anion vacancies' 0.6 eV; formation energies were 0.5 eV off for Schottky and Frenkel pairs, nearly all in halides, and a like calculation of neutral oxygen vacancies was 0.8 eV off."}, "notes": ["Charges from +6 to −4 were calculated, in a supercell of 60 atoms whose images lie 10.9 Å apart. There, at one mean-value k-point, away from Γ, VASP relaxed 24 defect structures with PBEsol, and then, with r²SCAN, the best at each charge that the defect held. A relaxation stops, often at its first step in the second functional, once it is predicted to gain under 4 meV more in the first or 8 meV in the second, and that gain is counted. One that runs out of steps may have up to 50 meV left. The size correction (after Kumagai and Oba) uses a static permittivity of 7.6 to 9.2 by axis.", "The band edges are HSE06's, by our DFT code, 6.3 eV apart. Aligned by the mean electrostatic potential, HSE06's valence-band top lies 0.71 eV below r²SCAN's, and its conduction-band bottom 0.42 eV above r²SCAN's, whose gap is 5.19 eV with the supercell's settings. These values leave out spin–orbit coupling, which narrows the ground state's gap by 0.05 eV. Unless it is said below, a deep level stays put while those edges move, so its depth changes by that edge's shift.", "Each charge's spin was chosen in PBEsol, at a k-point that splits degenerate levels, so a higher one may be the true one. Only its likeliest places were calculated, so a lower one may have been missed. Only the nearest neighbours are listed, so longer bonds may be left out.", "The remaining notes are on the crystal's structure and ground state.", "In a wide-gap oxide of Ti, V, Nb, Ta, Mo or W, the gap in r²SCAN is typically 0 to 15% below the measured edge of absorption, by our tests."], "caution": "Some of these results are doubtful; see the notes after them.", "structure": {"origin_choice": 2, "cell": {"a": 5.644, "c": 12.683}, "sites": [["Ba", "4a", 0, 0.25, 0.125], ["W", "4b", 0, 0.25, 0.625], ["O", "16f", 0.125, 0.0197, 0.7036]], "relaxed_in": "r²SCAN", "starting_structure": "a calculated one from the Materials Project"}, "values": {"stable_charges": null, "transition_levels": null, "formation_energy_with_fermi_level_at_valence_band_top_eV": null, "formation_energy_with_fermi_level_in_mid_gap_eV": null}, "ground_state": {"method": "r²SCAN", "program": "our DFT code", "energy_above_hull_meV_per_atom": 0, "magnetic_order": "none"}, "notes_on_the_results": {"notes": ["The defect's levels aren't settled, since at a charge of +6, +5, +4 and −4 the whole cell rearranged. Started from the same rearrangement, the perfect supercell gains nothing that matters in PBEsol, so the rearrangement is the defect's own, and reaches too far for this cell.", "The study goes on without counting those runs of the defect, so none of the numbers below is settled. That leaves no calculated state at a charge of +6 and +5, though one there may be stable. It may lie far lower, so any formation energy below may be far too high, and any charge beyond those that were calculated is a guess. As the Fermi level rises through the gap, the defect's charge goes from +4 to +3, then +2, then +1, then 0, then −1, then −2. (+4/+3) lies 1.74 eV above the valence-band top and 4.58 eV below the conduction-band bottom. (+3/+2) lies 2.83 eV above the valence-band top and 3.49 eV below the conduction-band bottom. (+2/+1) lies 3.72 eV above the valence-band top and 2.60 eV below the conduction-band bottom. (+1/0) lies 4.22 eV above the valence-band top and 2.10 eV below the conduction-band bottom. (0/−1) lies 5.87 eV above the valence-band top and 0.44 eV below the conduction-band bottom. (−1/−2) lies 6.07 eV above the valence-band top and 0.25 eV below the conduction-band bottom.", "At a charge of +4, it has 6 O at 1.97 to 2.02 Å, and 2 O atoms have moved 0.9 to 1.0 Å towards it. At a charge of +3, with one unpaired electron and 74% of the atoms' spin on one W, it has 6 O at 1.94 to 2.16 Å, and 3 O atoms have moved 0.7 to 0.9 Å towards it. At a charge of +2, it has 6 O at 1.97 to 2.26 Å, and 3 O atoms have moved 0.7 to 0.9 Å towards it. At a charge of +1, with one unpaired electron and 69% of the atoms' spin on one W, it has 6 O at 2.09 to 2.19 Å and 1 W at 2.54 Å. At a charge of 0, it has 6 O at 2.12 to 2.23 Å and 1 W at 2.51 Å.", "Formation energy, not settled: 3.59 eV with the Fermi level in mid-gap (−7.29 eV at the valence-band top and 4.52 eV at the conduction-band bottom), under the conditions of growth that favour the defect most, with a chemical potential, counted from the element at 0 K, of 0.00 eV for W, in equilibrium with elemental W. Under the conditions that favour it least, it costs 7.60 eV more. Where the energy is below zero, the defect would form until it had moved the Fermi level.", "At a charge of +3 the defect can capture an electron from the conduction-band bottom, which frees 3.49 eV. Its luminescence isn't settled, since its levels aren't, so these numbers are only for information. The atoms then move, by 5.4 amu^½ Å in mass-weighted distance, and give 1.07 eV to phonons, so the emission peaks at 2.43 eV. Of that relaxation, 0.38 eV is the correction for the cell's size, mostly for the ions' polarisation beyond it. The motion and its forces are only those within the cell. By the forces that set off that motion, the phonons' mean energy is 43 meV, and so the Huang–Rhys factor is 25. That makes the band 0.51 eV wide at half its height in the cold, and 0.61 eV at 300 K. The two states' parabolas cross 1.4 eV up, which is the classical barrier to capture without light. Any error in HSE06's gap passes into these energies.", "At a charge of +6, +5, +4 and −4 at least one starting structure didn't settle, or rearranged the whole cell, and is left out. Where W has a partly filled d or f shell, its levels are less sure, since r²SCAN misplaces such a shell. That near the conduction-band bottom, and at so high a charge, (−1/−2) may not lie in the gap at all, given the error of the correction for the cell's size.", "These further numbers aren't settled. States at a charge of +6, +5, +4 and −4 aren't counted, since the whole cell rearranged. If they are counted, then by r²SCAN's own states, at +6, +5, +4, +3, +2, +1, 0, −1, −2, −3 and −4, (+6/+5) lies 1.39 eV above the valence-band top, (+5/+4) lies 1.63 eV above the valence-band top, (+4/+3) lies 2.09 eV above the valence-band top and (−1/−4) lies 0.44 eV below the conduction-band bottom.", "The remaining notes are on the crystal's structure and ground state.", "The crystal's relaxation began in space group C2/c with 12 atoms in the primitive cell, and ended within 0.03 Å of the higher symmetry of space group I4_1/a."]}, "run_times": {"this_property": ["Our DFT code, r²SCAN single point, 2 runs (12 atoms): 8 s (45 k-points) and 17 s (180 k-points) on 4 vCPUs (AMD EPYC).", "Our DFT code, HSE06 single point with band energies (12 atoms, 32 k-points, bands at 6 k-points): 72 s on 16 vCPUs (AMD EPYC).", "Our DFT code, r²SCAN single point with band energies (12 atoms, 112 k-points, bands at 4 k-points): 10 s on 4 vCPUs (AMD EPYC).", "Our DFT code, r²SCAN DFPT Γ-point phonons, permittivity and Born charges with their ground state (12 atoms, 45 k-points, further k-points of its own for the field's response): 12 s on 16 vCPUs (AMD EPYC).", "pydefect, finite-size charge corrections, 35 runs: 2 to 3 s each on 4 vCPUs (AMD EPYC), summing to 80 s.", "Its runs, timed or not, include those on the perfect crystal, and any on an element, but not those behind its hull of competing phases."]}}